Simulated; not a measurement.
{"formula": "C", "crystal": "diamond", "space_group": "Fd-3m", "property": "how much a point defect lowers the lattice thermal conductivity", "of": {"defect": "Sr on C's site", "site": "8a (0.125, 0.125, 0.125)", "charge": 1, "unpaired_electrons": 3, "guest's_distance_from_that_site_in_r²SCAN_Å": 0.16, "masses_amu": {"Sr": 87.6, "C": 12.0}, "1e20_per_cm3_as_percent_of_the_atoms": 0.056}, "series": ["Defects on C's site in diamond, at a charge of +1, as scatterers of heat", "Sr on C's site in diamond, at each charge, as a scatterer of heat", "Sr on C's site in different crystals, at a charge of +1, as a scatterer of heat"], "method": {"programs": "VASP 6.6.1 for the forces, phono3py 4.13 for three-phonon scattering and the Boltzmann equation, FourPhonon 1.3 for four-phonon scattering, and our own scripts for the sum over the three lowest branches, isotope scattering (by Tamura's formula), relaxations, force constants and T-matrix", "steps": ["The defect's spin and starting structure were taken from a separate search of ours in VASP, among several structures.", "It was relaxed in r²SCAN in supercells of 64 and 216 sites, and from r²SCAN's structure in HSE06 and in PBEsol in 64, each at that method's own lattice constants, in a uniform background charge, with its spin held. Since one k-point can distort a defect in the small supercell, r²SCAN relaxed it there with 4 symmetric ones, and the force that one alone then leaves was taken out of the other two methods' relaxations. Its distances and stretching constants are given for the large supercell in r²SCAN, and for the small one in the other two. ", "In each of those, force constants were calculated for the guest and its first neighbours, and for any far-moved or spin-bearing atoms and their neighbours, by moves of ±0.02 Å, with symmetry used for equivalent atoms. HSE06 and PBEsol take the change from the small supercell to the large one from r²SCAN. Further out, to about 7 Å, the change in the force constants comes from the defect's strain and the pure crystal's third-order constants.", "Each phonon's rate of scattering is the T-matrix's, which holds to all orders for one defect in an endless crystal (after Mingo and others, 2010). It's averaged over the defect's orientations, multiplied by the concentration, and added to the phonon's other rates. A rate that is given for a frequency is a weighted mean over the phonons within about 12% of it, each scaled to it as the fourth power (or within about 20% and as the square, for the pure crystal's). So near a sharp resonance it can be far from the rate at that very frequency. Mass and bonds interfere, so their separate parts don't add up to the whole. A resonance here is a frequency at which one scattering channel's phase shift rises through an odd multiple of π/2, where that channel scatters as strongly as it can. It may be sharp or very broad, and is counted only if the shift goes on by at least 0.1π before it falls back. The shifts are found with the crystal's spectrum smoothed over about 0.2% of its highest frequency, so a resonance that needs a sharper feature of that spectrum, such as a flat band's edge, isn't counted. In 200 tests on coarser grids of frequencies and wavevectors, 96% gave the same result within 3%. In the others the lowest resonance moved by up to 60%, or was found on only one grid.", "The pure crystal was relaxed in each method, at 0 K and with no thermal expansion. HSE06's was relaxed in r²SCAN with the hybrid's change in the forces and stress added, as found in a supercell of 64 atoms.", "Its harmonic force constants come from moving each atom by ±0.02 Å, in r²SCAN in a supercell of 216 atoms. HSE06's and PBEsol's are those, plus the method's own difference from r²SCAN in 64 atoms. Each supercell has one k-point, away from Γ, and a cutoff of 420 eV.", "Its third- and fourth-order constants were fitted to the forces in small, randomly shaken supercells, in r²SCAN and in PBEsol. HSE06 has no fit of its own. It takes r²SCAN's, with the third order multiplied by 1.06, the ratio of the two methods' cubic forces in one shaken supercell.", "The conductivity is the lattice's alone, with three-phonon, four-phonon and natural isotope scattering, and is a mean over directions unless one is named. Relaxation times were summed over a mesh of 29,791 wavevectors, except in the three lowest branches, which our own script summed over 6,000 distinct ones that crowd towards Γ. There the three- and four-phonon rates are interpolated, with the three-phonon ones near Γ calculated on meshes two and four times as fine. For longer waves than were calculated, both are taken to fall as the square of the frequency. What the full solution of the Boltzmann equation adds to the relaxation times' result was taken from a mesh of 9,261 wavevectors, and the tunnelling between branches was added."], "known_error": "This method missed our pass mark against measurements at 300 K. For 11 impurities that give few free carriers, r²SCAN's added thermal resistivity is typically off by a factor of 1.6, either way, where the mark was 1.5. The worst three are off by 2.5 to 3, and the conductivity itself typically by 22%. Of 21 pairs of their samples that differ clearly, 15 are in the right order. A twelfth impurity gave no result. It's much worse for dopants that give free carriers. For five in Si, 3C-SiC and GaN, the measured added resistivity is typically four times r²SCAN's, and can be far more, probably because the carriers' own scattering is left out. So these values aren't those of a crystal with that many free carriers. The change in the force constants is cut off beyond the nearest atoms, in every method alike. Against r²SCAN's own forces for a frozen sound wave, on ten dopants, that put the bonds' part of the scattering off by about 10% in the middle of the acoustic band, and by a typical factor of 1.5 (2.7 at worst) at the lowest frequencies tested, either way. Against published calculations of 12 defects, r²SCAN's added resistivity is within 40% for nine. For three shallow dopants it's about two to four times smaller than theirs, which we haven't explained."}, "results": {"r²SCAN": {"mean_conductivity_at_300_K_without_free_carriers_W_per_m_K": {"pure": 2250, "1e17 per cm³": 2220, "1e18 per cm³": 2040, "1e19 per cm³": 1300, "1e20 per cm³": 390, "1e21 per cm³": 95.8}, "defects_per_cm3_that_lower_it_by": {"a tenth": 1.1e+18, "half": 1.5e+19}, "with_1e20_defects_per_cm3": {"fall_at_300_K_percent": 83, "added_thermal_resistivity_at_300_K_m_K_per_kW": 2.1, "conductivity_at_300_K_with_part_of_the_scattering_W_per_m_K": {"the change of mass alone": 543, "the change of the bonds alone": 456}, "other_conductivities_W_per_m_K": {"at 200 K": {"pure": 4770, "with_defects": 515}, "at 400 K": {"pure": 1540, "with_defects": 370}, "at 600 K": {"pure": 964, "with_defects": 342}, "with boundaries that limit free paths to 20 nm, at 300 K": {"pure": 77.9, "with_defects": 58.7}, "with boundaries that limit free paths to 100 nm, at 300 K": {"pure": 314, "with_defects": 147}, "with boundaries that limit free paths to 1000 nm, at 300 K": {"pure": 1220, "with_defects": 252}}, "below_which_half_of_the_heat_is_carried_by_relaxation_times_at_300_K": {"frequency_THz": {"pure": 14}, "free_path_nm": {"pure": 500}}, "mean_scattering_rates_of_phonons_at_300_K_per_ns": {"4 THz": {"by_the_defects": 360, "by_their_mass_alone": 2.5, "by_their_bonds_alone": 2.6, "in_the_pure_crystal": 4.3}, "6 THz": {"by_the_defects": 280, "by_their_mass_alone": 27, "by_their_bonds_alone": 23, "in_the_pure_crystal": 8.7}, "8 THz": {"by_the_defects": 52, "by_their_mass_alone": 380, "by_their_bonds_alone": 330, "in_the_pure_crystal": 13}, "12 THz": {"by_the_defects": 85, "by_their_mass_alone": 160, "by_their_bonds_alone": 240, "in_the_pure_crystal": 19}, "16 THz": {"by_the_defects": 170, "by_their_mass_alone": 67, "by_their_bonds_alone": 180, "in_the_pure_crystal": 21}, "24 THz": {"by_the_defects": 150, "by_their_mass_alone": 76, "by_their_bonds_alone": 140, "in_the_pure_crystal": 40}}}, "lowest_resonance": {"frequency_THz": 3.8}, "the_guest's_neighbours": [{"to": "3 C", "distance_Å": 2.04, "stretching_constant_eV_per_Å2": 20.1}, {"to": "1 C", "distance_Å": 2.06, "stretching_constant_eV_per_Å2": 23.2}], "C's_neighbours_in_the_pure_crystal": [{"to": "4 C", "distance_Å": 1.54, "stretching_constant_eV_per_Å2": 13.8}], "principal_stiffnesses_against_moving_that_atom_alone_eV_per_Å2": {"Sr": [24.7, 34.3, 34.3], "C in the pure crystal": [46.2, 46.2, 46.2]}}, "HSE06": {"mean_conductivity_at_300_K_without_free_carriers_W_per_m_K": {"pure": 2510, "1e17 per cm³": 2470, "1e18 per cm³": 2270, "1e19 per cm³": 1450, "1e20 per cm³": 437, "1e21 per cm³": 107}, "defects_per_cm3_that_lower_it_by": {"a tenth": 1e+18, "half": 1.5e+19}, "with_1e20_defects_per_cm3": {"fall_at_300_K_percent": 83, "added_thermal_resistivity_at_300_K_m_K_per_kW": 1.9, "conductivity_at_300_K_with_part_of_the_scattering_W_per_m_K": {"the change of mass alone": 586, "the change of the bonds alone": 523}, "other_conductivities_W_per_m_K": {"at 200 K": {"pure": 5440, "with_defects": 579}, "at 400 K": {"pure": 1700, "with_defects": 413}, "at 600 K": {"pure": 1060, "with_defects": 381}, "with boundaries that limit free paths to 20 nm, at 300 K": {"pure": 79.3, "with_defects": 60.8}, "with boundaries that limit free paths to 100 nm, at 300 K": {"pure": 323, "with_defects": 156}, "with boundaries that limit free paths to 1000 nm, at 300 K": {"pure": 1300, "with_defects": 276}}, "below_which_half_of_the_heat_is_carried_by_relaxation_times_at_300_K": {"frequency_THz": {"pure": 14}, "free_path_nm": {"pure": 580}}, "mean_scattering_rates_of_phonons_at_300_K_per_ns": {"4 THz": {"by_the_defects": 460, "by_their_mass_alone": 2.4, "by_their_bonds_alone": 2.2, "in_the_pure_crystal": 3.3}, "6 THz": {"by_the_defects": 350, "by_their_mass_alone": 24, "by_their_bonds_alone": 18, "in_the_pure_crystal": 6.9}, "8 THz": {"by_the_defects": 50, "by_their_mass_alone": 330, "by_their_bonds_alone": 250, "in_the_pure_crystal": 11}, "12 THz": {"by_the_defects": 71, "by_their_mass_alone": 170, "by_their_bonds_alone": 250, "in_the_pure_crystal": 17}, "16 THz": {"by_the_defects": 150, "by_their_mass_alone": 70, "by_their_bonds_alone": 160, "in_the_pure_crystal": 19}, "24 THz": {"by_the_defects": 150, "by_their_mass_alone": 75, "by_their_bonds_alone": 140, "in_the_pure_crystal": 38}}}, "lowest_resonance": {"frequency_THz": 4.0}, "the_guest's_neighbours": [{"to": "3 C", "distance_Å": 2.03, "stretching_constant_eV_per_Å2": 19.2}, {"to": "1 C", "distance_Å": 2.03, "stretching_constant_eV_per_Å2": 22.1}], "C's_neighbours_in_the_pure_crystal": [{"to": "4 C", "distance_Å": 1.53, "stretching_constant_eV_per_Å2": 15.6}], "principal_stiffnesses_against_moving_that_atom_alone_eV_per_Å2": {"Sr": [25.3, 34.3, 34.9], "C in the pure crystal": [48.9, 48.9, 48.9]}}, "PBEsol": {"no_result": "By the symmetry of its structure in PBEsol, some of the guest's principal stiffnesses should be equal, but they came out 32% apart. So the force constants that PBEsol takes from r²SCAN don't fit that structure, and no values are given."}}, "agreement": "At 300 K, 1e20 of these defects per cm³ lower the mean conductivity by 83% in r²SCAN and 83% in HSE06. So the methods agree closely on the added resistivity, whose largest value is 1.12 times the smallest. Beside that of the C that it replaces, the guest's mean stiffness is 33% lower in r²SCAN and 36% lower in HSE06. In r²SCAN and HSE06 the changes of mass and of the bonds scatter about equally. The lowest resonance is at 3.8 THz in r²SCAN and 4.0 THz in HSE06.", "structure": {"host": {"cell_in_Å": {"r²SCAN": {"a": 3.561}, "HSE06": {"a": 3.543}, "PBEsol": {"a": 3.555}}, "sites_in_r²SCAN": [["C", "8a", 0.125, 0.125, 0.125]], "origin_choice": 2, "starting_structure": "a measured one from the Crystallography Open Database"}, "the_guest's_place_in_r²SCAN_as_fractions_of_the_cell": [0.152, 0.149, 0.149], "nearby_atoms_in_r²SCAN_in_Å_from_the_guest_with_x_along_a_and_y_in_the_plane_of_a_and_b": [["Sr", 0.0, 0.0, 0.0], ["C", 1.1, -1.31, 1.11], ["C", 1.1, 1.11, -1.31], ["C", -1.31, 1.1, 1.1], ["C", -1.2, -1.18, -1.18], ["C", 1.74, 1.75, -0.12], ["C", 1.74, -0.12, 1.75], ["C", -0.13, 1.75, 1.75], ["C", 1.74, -0.07, -1.93], ["C", -0.08, 1.75, -1.93], ["C", -0.08, -1.93, 1.75], ["C", 1.74, -1.93, -0.07], ["C", -1.94, -0.07, 1.74], ["C", -1.94, 1.74, -0.07], ["C", -0.13, -1.91, -1.91], ["C", -1.92, -1.91, -0.12], ["C", -1.92, -0.12, -1.91]]}, "notes": {"on all the methods": ["These values are for this defect alone, spread at random, with no clusters or precipitates. The higher concentrations may be far more than the crystal can dissolve.", "A charged defect comes with free carriers or with other defects that balance its charge, and their own scattering is left out, as is any heat that carriers conduct. For a shallow dopant, the free carriers can scatter more than the dopant does.", "Scattering by the defect's spin, or by its hopping between equivalent distortions, is left out.", "Spin–orbit coupling is left out.", "In r²SCAN, the added resistivity at 1e20 per cm³ changes by 1.2% without the finest mesh of wavevectors, by relaxation times.", "In the small supercell, one k-point leaves a force of up to 1.00 eV/Å in r²SCAN on the structure that was relaxed with several. So the defect feels its periodic images strongly there, and the other methods' differences from r²SCAN are less sure.", "The pure crystal's own force constants and scattering rates were calculated once beforehand, in 65 core-hours, which the runs below leave out.", "VASP prints its BRMIX warning once in a charged cell's first, rough run, since that starts from neutral atoms' density. That one is harmless."]}, "run_times": ["r²SCAN relaxation in VASP, 4 runs (64 to 216 atoms): 230 to 3,262 s each on 32 vCPUs (AMD EPYC, Intel Xeon).", "r²SCAN relaxation in VASP (64 atoms): 60 s on 16 vCPUs (Intel Xeon).", "r²SCAN force constants in VASP (64 atoms): 1,793 s on 16 vCPUs (AMD EPYC).", "the change in the force constants, and the supercell's stability, 4 runs: 1 to 2 s each on 4 vCPUs (AMD EPYC, Intel Xeon).", "r²SCAN force constants in VASP, 6 runs (216 atoms): 984 to 1,199 s each on 32 vCPUs (AMD EPYC, Intel Xeon).", "the T-matrix, and the Boltzmann equation in phono3py, 3 runs: 305 to 401 s each on 16 vCPUs (AMD EPYC, Intel Xeon).", "the scattering's phase shifts, for any resonances, 3 runs: 95 to 116 s each on 16 vCPUs (AMD EPYC, Intel Xeon).", "HSE06 relaxation in VASP (64 atoms): 594 s on 16 vCPUs (AMD EPYC).", "HSE06 single point, with the orbitals' phases, in VASP (64 atoms): 321 s on 16 vCPUs (AMD EPYC).", "HSE06 force constants in VASP (64 atoms): 6,933 s on 16 vCPUs (AMD EPYC).", "PBEsol relaxation in VASP (64 atoms): 73 s on 16 vCPUs (AMD EPYC).", "PBEsol force constants in VASP (64 atoms): 507 s on 16 vCPUs (Intel Xeon)."]}